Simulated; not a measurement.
{"formula": "SnB2O3F2", "space_group": "P31m", "property": "point defect", "of": {"defect": "N on O's site"}, "method": {"name": "r²SCAN+rVV10 supercell at one k-point, searched from several starting structures in PBEsol, relaxed in VASP, given its energies by single points in our DFT code, corrected for its size, and set against HSE06's band edges", "program": "VASP 6.6.1 for the supercells' structures, with our DFT code for their energies, our DFT code for the band edges and the permittivity, and pydefect 0.10.1 for the correction", "known_error": "Twenty-four acceptors' levels were 0.26 eV from measured ones on average, and mostly too deep; formation energies were 0.5 eV off for Schottky and Frenkel pairs, nearly all in halides, and a like calculation of neutral oxygen vacancies was 0.8 eV off. All those tests but the oxygen vacancies' had VASP's energies for the supercells, and not our DFT code's. The cells weren't relaxed again in our DFT code, which would usually change the energies only slightly. A capture's relaxation and emission peak are more sensitive to that."}, "notes": ["Charges from +1 to −1 were calculated, in a supercell of 96 atoms whose images lie 10.1 Å apart. There, at one mean-value k-point, away from Γ, VASP relaxed nine defect structures with PBEsol, and then, with r²SCAN+rVV10, the best at each charge that the defect held. A relaxation stops, often at its first step in the second functional, once it is predicted to gain under 4 meV more in the first or 8 meV in the second, and that gain is counted. One that runs out of steps may have up to 50 meV left. The size correction (after Kumagai and Oba) uses a static permittivity of 8.9 to 12.7 by axis.", "The remaining notes are on the crystal's structure and ground state.", "The gap in r²SCAN+rVV10 is typically 20 to 30% too narrow, by our tests."], "caution": "Some of these results are doubtful; see the notes after them.", "structure": {"cell": {"a": 4.497, "c": 4.67}, "sites": [["Sn", "1a", 0, 0, 0], ["B", "2b", "1/3", "2/3", 0.4104], ["O", "3c", 0.3924, 0, 0.3059], ["F", "2b", "1/3", "2/3", 0.7148]], "relaxed_in": "r²SCAN+rVV10", "starting_structure": "a calculated one from the Open Quantum Materials Database"}, "values": {"host_band_gap_eV": 5.8, "stable_charges": [0, -1], "further_charges_may_be_stable": true, "transition_levels": [{"charges": "0/-1", "above_valence_band_eV": 1.55, "below_conduction_band_eV": 4.25}], "formation_energy_with_fermi_level_at_valence_band_top_eV": {"0": 2.42, "-1": 3.97}, "formation_energy_with_fermi_level_in_mid_gap_eV": 1.07, "growth_for_these_energies": {"favours_the_defect": "most", "chemical_potentials_from_elements_at_0_K_eV": {"N": -1.03, "O": -3.21}, "in_equilibrium_with": ["N₂ gas at 1000 K and 1 bar", "solid BN from the Materials Project", "solid SnF₂ from the Materials Project"]}, "unpaired_electrons": {"0": 1, "-1": 0}, "capture_of_a_carrier": {"charge_before": 0, "captures": "electron", "zero_phonon_line_eV": 4.25, "relaxation_energy_eV": null, "mean_phonon_energy_meV": null, "huang_rhys_factor": null, "classical_barrier_to_nonradiative_capture_eV": null, "emission_peak_if_radiative_eV": null, "emission_width_at_300_K_eV": null}}, "ground_state": {"method": "r²SCAN+rVV10", "program": "our DFT code", "energy_above_hull_meV_per_atom": 0, "magnetic_order": "none"}, "notes_on_the_results": {"notes": ["Aligned by the mean electrostatic potential, HSE06's valence-band top lies 0.50 eV below r²SCAN+rVV10's, and its conduction-band bottom 0.32 eV above r²SCAN+rVV10's, whose gap is 4.99 eV with the supercell's settings. These values leave out spin–orbit coupling, which narrows the ground state's gap by 0.05 eV. Unless it is said below, a deep level stays put while those edges move, so its depth changes by that edge's shift.", "The formation energies and levels are from single points in our DFT code with r²SCAN+rVV10, at the same k-point, on the structures that VASP relaxed: the perfect cell's and the defect's at charges of +1, 0 and −1. The elements' energies are our DFT code's too, as the chemical potentials are. The structures, the spins, the orbitals that decide which states count and the relaxation that follows a capture are VASP's. So are r²SCAN's own gap and band edges above, and the energy by which the perfect crystal traps a carrier, which therefore compares only roughly with the energies here.", "At a charge of −1, it has 2 B at 1.48 Å and 1 Sn at 2.13 Å, where O had 2 B at 1.47 Å and 1 Sn at 2.27 Å. At a charge of 0, with one unpaired electron and 72% of the atoms' spin on one Sn and one N, it has 2 B at 1.50 Å and 1 Sn at 2.01 Å, where O had 2 B at 1.47 Å and 1 Sn at 2.27 Å. At a charge of +1, it has 2 B at 1.52 Å and 1 Sn at 2.01 Å, where O had 2 B at 1.47 Å and 1 Sn at 2.27 Å.", "At a charge of 0 the defect can capture an electron from the conduction-band bottom, which frees 4.25 eV. The energy that the atoms then give to phonons is too sensitive to the small forces that were left on the initial structure, so it isn't given, and nor is what follows from it. Any error in HSE06's gap passes into these energies. The electron is taken from its band's edge, though by this method it first traps itself in this crystal, by 0.71 eV, which would lower the zero-phonon line by as much.", "At a charge of +1, but for the move of the valence-band top to HSE06's, holes are bound hardly more deeply than in the perfect crystal, if at all, and may lie on the host. So that charge isn't counted. Whether a charge more positive than 0 is stable isn't known, since that turns on an energy that this method can't give.", "These numbers aren't settled, and are only for information. With the Fermi level at the valence-band top, the formation energy came out at 2.09 eV at a charge of +1. Counted from the valence-band top, the runs put the level (+1/0) at 0.32 eV.", "F₂, N₂ and O₂ are taken as no richer than at 1000 K and 1 bar, and all else is at 0 K. With the Fermi level less than 1.83 eV below the conduction-band bottom its energy is below zero, so it would form until it had pushed the Fermi level back.", "Only the nearest neighbours are listed, so longer bonds may be left out. HSE06 often makes so wide a gap too narrow, by a few tenths of an eV or, in the widest, by over 2 eV, so levels may lie further from one edge or both than is given, and one just inside the true gap may be missed. The edges' error also passes into the formation energies of charged states, and of those with a shallow or localised carrier."]}, "run_times": {"this_property": ["Our DFT code, r²SCAN single point (8 atoms, 5×5×5 k-mesh): 3 s on 4 vCPUs (Intel Xeon 6975P-C).", "Our DFT code, r²SCAN single point (8 atoms, 648 k-points): 11 s on 4 vCPUs (Intel Xeon).", "Our DFT code, r²SCAN single point with band energies, 3 runs (8 atoms): from 6 s (5×5×5 k-mesh, bands at 24 k-points) to 11 s (5×5×5 k-mesh, bands at 108 k-points) on 4 vCPUs (Intel Xeon), summing to 24 s.", "Our DFT code, HSE06 single point with band energies (8 atoms, 81 k-points, bands at 3 k-points): 16 s on 16 vCPUs (Intel Xeon).", "Our DFT code, r²SCAN DFPT Γ-point phonons, permittivity and Born charges with their ground state (8 atoms, 5×5×5 k-mesh, further k-points of its own for the field's response): 33 s on 4 vCPUs (Intel Xeon).", "pydefect, finite-size charge corrections, 10 runs: 2 to 3 s each on 4 vCPUs (AMD EPYC), summing to 23 s.", "Our DFT code, r²SCAN+rVV10 single point, 4 runs (96 atoms, 1 k-point): from 34 s (charged cell) to 69 s (spin-polarised) on 4 vCPUs (Intel Xeon), summing to 2.9 min.", "Our DFT code, r²SCAN+rVV10 single point with band energies (8 atoms, 294 k-points, bands at 4 k-points): 10 s on 4 vCPUs (Intel Xeon).", "Its runs, timed or not, include those on the perfect crystal, and any on an element, but not those behind its hull of competing phases."]}}